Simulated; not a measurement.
{"series": "Ions by the loss of allyl from Al(allyl)Meₙ, in the gas", "what_changes": "the number of Me ligands, n", "about": "These values are gathered from the members' own records, and the series may have further members that aren't given here. A pair of members is compared in the methods that have both. The methods disagree on it if two put it in opposite orders, each by more than any stated margin, and it's otherwise too close to tell if one is within that margin. Signs are counted likewise. A percentage is null where the mean size is within the margin. Agreement between methods doesn't show that they're right.", "quantities": [{"quantity": "the threshold at 0 K of dissociative attachment, with the electron on what is lost, in eV", "methods_and_checks": ["A threshold is the least energy that an electron has to bring for the parts at rest, with no barrier or resonance calculated, and a negative one means that the step gives out energy. Single points in PySCF, in a triple-zeta basis with diffuse functions (quadruple zeta for CCSD(T)), on ωB97X-D3(BJ) structures, with a shared spin–orbit shift and, unless the value is vertical, zero-point energy. A member may never have been made. Each ion has the lowest form that any start reached. Other isomers weren't searched for, and may lie lower. Thresholds of attachment aren't checked against measurements."], "members": [{"member": "e⁻ + Al(allyl) → Al + allyl⁻", "ωB97M-V": 2.26, "PBE0-D3(BJ)": 2.22, "r²SCAN-D4": 2.22, "B2GP-PLYP-D3(BJ)": 2.16, "CCSD(T)": 2.18}, {"member": "e⁻ + Al(allyl)Me2 → AlMe2 + allyl⁻", "ωB97M-V": 2.55, "PBE0-D3(BJ)": 2.39, "r²SCAN-D4": 2.34, "B2GP-PLYP-D3(BJ)": 2.42, "CCSD(T)": 2.49}], "agreement": {"margin": 0.05, "all methods": {"on_each_member's_sign": {"agree": 2, "disagree": 0}, "on_each_pair's_order": {"agree": 1, "disagree": 0}}, "PBE0-D3(BJ) against ωB97M-V": {"on_each_member's_sign": {"agree": 2, "disagree": 0}, "on_each_pair's_order": {"agree": 1, "disagree": 0}, "mean_difference": -0.1, "mean_absolute_difference_as_percent_of_the_mean_size": 4.2, "mean_absolute_difference_in_changes_between_members_as_percent_of_their_mean_size": 41.4}, "r²SCAN-D4 against ωB97M-V": {"on_each_member's_sign": {"agree": 2, "disagree": 0}, "on_each_pair's_order": {"agree": 1, "disagree": 0}, "mean_difference": -0.125, "mean_absolute_difference_as_percent_of_the_mean_size": 5.2, "mean_absolute_difference_in_changes_between_members_as_percent_of_their_mean_size": 58.6}, "B2GP-PLYP-D3(BJ) against ωB97M-V": {"on_each_member's_sign": {"agree": 2, "disagree": 0}, "on_each_pair's_order": {"agree": 1, "disagree": 0}, "mean_difference": -0.115, "mean_absolute_difference_as_percent_of_the_mean_size": 4.8, "mean_absolute_difference_in_changes_between_members_as_percent_of_their_mean_size": 10.3}, "CCSD(T) against ωB97M-V": {"on_each_member's_sign": {"agree": 2, "disagree": 0}, "on_each_pair's_order": {"agree": 1, "disagree": 0}, "mean_difference": -0.07, "mean_absolute_difference_as_percent_of_the_mean_size": 2.9, "mean_absolute_difference_in_changes_between_members_as_percent_of_their_mean_size": 6.9}}}, {"quantity": "the threshold at 0 K of dissociative ionisation, in eV", "methods_and_checks": ["A threshold is the least energy that an electron has to bring for the parts at rest, with no barrier or resonance calculated, and a negative one means that the step gives out energy. Single points in PySCF, in a triple-zeta basis with diffuse functions (quadruple zeta for CCSD(T)), on ωB97X-D3(BJ) structures, with a shared spin–orbit shift and, unless the value is vertical, zero-point energy. A member may never have been made. Each ion has the lowest form that any start reached. Other isomers weren't searched for, and may lie lower. The check that follows covers only the members that are marked as within it. On 16 measured thresholds of dissociative ionisation (of halomethanes, three hydrides and three carbonyls), ωB97M-V is off by a mean of 0.25 eV (2.1%), which passes the limit of 3% that was set beforehand, as do its trends."], "members": [{"member": "e⁻ + Al(allyl) → Al⁺ + allyl + 2 e⁻", "ωB97M-V": 8.41, "PBE0-D3(BJ)": 8.71, "r²SCAN-D4": 8.72, "B2GP-PLYP-D3(BJ)": 8.51, "CCSD(T)": 8.62}, {"member": "e⁻ + Al(allyl)Me2 → AlMe2⁺ + allyl + 2 e⁻", "ωB97M-V": 9.03, "PBE0-D3(BJ)": 8.99, "r²SCAN-D4": 8.94, "B2GP-PLYP-D3(BJ)": 8.99, "CCSD(T)": 9.13}], "agreement": {"margin": 0.05, "all methods": {"on_each_member's_sign": {"agree": 2, "disagree": 0}, "on_each_pair's_order": {"agree": 1, "disagree": 0}}, "PBE0-D3(BJ) against ωB97M-V": {"on_each_member's_sign": {"agree": 2, "disagree": 0}, "on_each_pair's_order": {"agree": 1, "disagree": 0}, "mean_difference": 0.13, "mean_absolute_difference_as_percent_of_the_mean_size": 1.9, "mean_absolute_difference_in_changes_between_members_as_percent_of_their_mean_size": 54.8}, "r²SCAN-D4 against ωB97M-V": {"on_each_member's_sign": {"agree": 2, "disagree": 0}, "on_each_pair's_order": {"agree": 1, "disagree": 0}, "mean_difference": 0.11, "mean_absolute_difference_as_percent_of_the_mean_size": 2.3, "mean_absolute_difference_in_changes_between_members_as_percent_of_their_mean_size": 64.5}, "B2GP-PLYP-D3(BJ) against ωB97M-V": {"on_each_member's_sign": {"agree": 2, "disagree": 0}, "on_each_pair's_order": {"agree": 1, "disagree": 0}, "mean_difference": 0.03, "mean_absolute_difference_as_percent_of_the_mean_size": 0.8, "mean_absolute_difference_in_changes_between_members_as_percent_of_their_mean_size": 22.6}, "CCSD(T) against ωB97M-V": {"on_each_member's_sign": {"agree": 2, "disagree": 0}, "on_each_pair's_order": {"agree": 1, "disagree": 0}, "mean_difference": 0.155, "mean_absolute_difference_as_percent_of_the_mean_size": 1.8, "mean_absolute_difference_in_changes_between_members_as_percent_of_their_mean_size": 17.7}}}, {"quantity": "the threshold at 0 K of dissociative attachment, with the electron on what remains, in eV", "methods_and_checks": ["A threshold is the least energy that an electron has to bring for the parts at rest, with no barrier or resonance calculated, and a negative one means that the step gives out energy. Single points in PySCF, in a triple-zeta basis with diffuse functions (quadruple zeta for CCSD(T)), on ωB97X-D3(BJ) structures, with a shared spin–orbit shift and, unless the value is vertical, zero-point energy. A member may never have been made. Each ion has the lowest form that any start reached. Other isomers weren't searched for, and may lie lower. Thresholds of attachment aren't checked against measurements."], "members": [{"member": "e⁻ + Al(allyl) → Al⁻ + allyl", "ωB97M-V": 2.43, "PBE0-D3(BJ)": 2.12, "r²SCAN-D4": 1.97, "B2GP-PLYP-D3(BJ)": 2.33, "CCSD(T)": 2.22}, {"member": "e⁻ + Al(allyl)Me2 → AlMe2⁻ + allyl", "ωB97M-V": 2.11, "PBE0-D3(BJ)": 2.02, "r²SCAN-D4": 1.96, "B2GP-PLYP-D3(BJ)": 2.08, "CCSD(T)": 1.97}], "agreement": {"margin": 0.05, "all methods": {"on_each_member's_sign": {"agree": 2, "disagree": 0}, "on_each_pair's_order": {"agree": 0, "disagree": 0, "too_close_to_tell": 1}}, "PBE0-D3(BJ) against ωB97M-V": {"on_each_member's_sign": {"agree": 2, "disagree": 0}, "on_each_pair's_order": {"agree": 1, "disagree": 0}, "mean_difference": -0.2, "mean_absolute_difference_as_percent_of_the_mean_size": 8.8, "mean_absolute_difference_in_changes_between_members_as_percent_of_their_mean_size": 68.8}, "r²SCAN-D4 against ωB97M-V": {"on_each_member's_sign": {"agree": 2, "disagree": 0}, "on_each_pair's_order": {"agree": 0, "disagree": 0, "too_close_to_tell": 1}, "mean_difference": -0.305, "mean_absolute_difference_as_percent_of_the_mean_size": 13.4, "mean_absolute_difference_in_changes_between_members_as_percent_of_their_mean_size": 96.9}, "B2GP-PLYP-D3(BJ) against ωB97M-V": {"on_each_member's_sign": {"agree": 2, "disagree": 0}, "on_each_pair's_order": {"agree": 1, "disagree": 0}, "mean_difference": -0.065, "mean_absolute_difference_as_percent_of_the_mean_size": 2.9, "mean_absolute_difference_in_changes_between_members_as_percent_of_their_mean_size": 21.9}, "CCSD(T) against ωB97M-V": {"on_each_member's_sign": {"agree": 2, "disagree": 0}, "on_each_pair's_order": {"agree": 1, "disagree": 0}, "mean_difference": -0.175, "mean_absolute_difference_as_percent_of_the_mean_size": 7.7, "mean_absolute_difference_in_changes_between_members_as_percent_of_their_mean_size": 21.9}}}]}